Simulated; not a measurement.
{"formula": "MgSb2F12", "space_group": "C2", "property": "electric field gradients and quadrupole couplings", "method": {"name": "r²SCAN+rVV10", "program": "dft", "known_error": "In our tests on 74 crystals, 83 quadrupole couplings of various elements lay typically 10% from the measured ones, and within 25% four times in five, though small ones can be far off."}, "notes": ["The gradients are for atoms at rest. Vzz is the tensor's principal value of largest size. A coupling is the size of eQVzz/h, for the isotope's tabulated quadrupole moment Q (Stone, IAEA, INDC(NDS)-0833, 2021). A site's number counts its element's sites in the structure's order.", "Spin–orbit coupling is left out, which can move the gradients at and beside Sb. In our tests it moved some heavy elements' by next to nothing, and Bi's in Bi₂Se₃ by over half.", "The remaining notes are on the crystal's structure and ground state.", "The gap of a halide in r²SCAN+rVV10 is typically 25 to 35% too narrow, by our tests."], "caution": "The crystal's structure or ground state is in some doubt; see the notes after the results.", "values": {"sites": {"Mg": {"Vzz_1e21_V_per_m2": -0.3, "asymmetry": 0.05, "isotope": "25Mg", "quadrupole_coupling_size_MHz": 1.44, "highest_NQR_line_MHz": 0.432}, "Sb": {"Vzz_1e21_V_per_m2": 5.88, "asymmetry": 0.22, "Vzz_axis": "at 61° to its shortest bond (to F)", "isotope": "121Sb", "quadrupole_coupling_size_MHz": 77.2, "highest_NQR_line_MHz": 23.0}, "F1": {"Vzz_1e21_V_per_m2": 14.8, "asymmetry": 0.18}, "F2": {"Vzz_1e21_V_per_m2": 14.9, "asymmetry": 0.18}, "F3": {"Vzz_1e21_V_per_m2": 14.8, "asymmetry": 0.18}, "F4": {"Vzz_1e21_V_per_m2": 17.8, "asymmetry": 0.08}, "F5": {"Vzz_1e21_V_per_m2": 18.1, "asymmetry": 0.04}, "F6": {"Vzz_1e21_V_per_m2": 18.1, "asymmetry": 0.05}}}, "structure": {"cell": {"a": 4.894, "b": 8.456, "c": 9.285, "beta": 100.61}, "sites": [["Mg", "2a", 0, 0, 0], ["Sb", "4c", 0.0932, 0.6668, 0.2653], ["F", "4c", 0.0931, 0.8254, 0.8723], ["F", "4c", 0.1255, 0.5188, 0.872], ["F", "4c", 0.1487, 0.1558, 0.8724], ["F", "4c", 0.1986, 0.6712, 0.6326], ["F", "4c", 0.202, 0.3289, 0.6339], ["F", "4c", 0.2149, 0.0009, 0.6329]], "relaxed_in": "r²SCAN+rVV10", "starting_structure": "a guess, made by putting other elements into another crystal's structure, and relaxing or resizing it with learned potentials"}, "ground_state": {"method": "r²SCAN+rVV10", "program": "dft", "energy_above_hull_meV_per_atom": 9, "magnetic_order": "none"}, "notes_on_the_results": {"notes": ["By Löwdin's projections, Sb's p orbital along the axis of Vzz holds 0.48 electrons, and the two across it 0.49 each on average. These counts move charge from anions to cations, so they compare only between sites with like neighbours, and to about 0.03 electron. In our tests an imbalance of under 0.2 electron followed the gradient poorly.", "The remaining notes are on the crystal's structure and ground state.", "The crystal's relaxation began in space group P1 with 15 atoms in the primitive cell, and ended within 0.03 Å of the higher symmetry of space group C2.", "The crystal lies 9 meV per atom above another structure of this formula, one built by analogy with a form of MnSb₂F₁₂, in space group P-1."]}, "run_times": {"this_property": ["r²SCAN+rVV10 single point with electric field gradients (15 atoms, 224 k-points): 16 s on 16 vCPUs (AMD EPYC).", "r²SCAN+rVV10 single point (15 atoms, 224 k-points): 24 s on 16 vCPUs (AMD EPYC).", "Together these used 11 vCPU-minutes."]}}